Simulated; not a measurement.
{"property": "how strain changes a point defect's energies", "host": "fcc Rh", "formula": "Rh", "defect": "Ta on a site of Rh", "symbol": "Ta_Rh", "method": "Plane-wave PAW DFT, in a supercell of 108 sites with 6×6×6 k-points, Methfessel–Paxton smearing of 0.2 eV and the defect's own symmetry, at 0 K and without vibrations, dispersion or spin–orbit coupling. It started on that site and was rattled and relaxed, and no other site was searched. PBEsol relaxed the atoms to 0.005 eV/Å without strain, and to 0.01 at each strain of the series. r²SCAN and RPBE each moved the atoms again, without strain. Each method has its own lattice and elastic constants, and its cutoff's middle is 390 eV in PBEsol, 450 eV in r²SCAN and 390 eV in RPBE. Each relaxed cell was searched for lower electronic states of that symmetry. A strained one starts from the unstrained structure and magnetic order, so another form may come lower under strain. Dipoles come from the stress less the perfect supercell's, averaged over the defect's own symmetry.", "known_error": "On about 4×4×4 k-points the main method (PBEsol, or RPBE in Fe, Co and Ni) missed 63 measured volumes of solutes and vacancies in elemental metals by just over 25% of their mean size on average, with every clear sign right, which narrowly fails a mark that was set beforehand. It was worst in iron and for both vacancies that were checked, whose contractions came out about twice the measured ones. No compound was checked. The series' departures from straight lines depend on the k-mesh, and are unsure.", "definitions": "Strain and stress are positive in tension. The conventional cell's a lies along x and its b in the plane of x and y, and tensors are listed as xx, yy, zz, yz, xz and xy. The elastic dipole is minus the formation energy's slope in the strain, with the atoms' chemical potentials fixed. The relaxation volume is that energy's slope in the pressure, where 1 Å³ is 6.24 meV/GPa. It's the crystal's change of volume at a fixed number of sites. An atom's listed neighbours are only its nearest, and may leave out bonds that are over about a tenth longer. Under biaxial strain the crystal is a film on the named plane with a free face, and under uniaxial stress a bar along the named direction with free sides, both by linear elasticity.", "notes": [], "host_crystal": {"space_group": "Fm-3m", "a_b_c_Å": {"PBEsol": [3.78, 3.78, 3.78], "r²SCAN": [3.8, 3.8, 3.8], "RPBE": [3.853, 3.853, 3.853]}, "volume_per_atom_Å3": {"PBEsol": 13.5, "r²SCAN": 13.72, "RPBE": 14.3}, "bulk_modulus_GPa": {"PBEsol": 296, "r²SCAN": 282, "RPBE": 239}, "elastic_constants_in_PBEsol_GPa": {"C11": 473, "C12": 208, "C44": 214}}, "structure_in_PBEsol": {"point_group_within_0.04_Å": "m-3m", "in_words": "One Ta has 12 Rh at 2.68 Å, and lies on a site of Rh, which in the perfect crystal has 12 neighbours at a mean 2.67 Å.", "nearest_atoms_Å": ["Ta 0.00 0.00 0.00", "Rh 1.89 1.89 0.00", "Rh 1.89 0.00 1.89", "Rh 1.89 0.00 -1.89", "Rh -1.89 1.89 0.00", "Rh -1.89 -1.89 0.00", "Rh 0.00 -1.89 -1.89", "Rh -1.89 0.00 1.89", "Rh 0.00 1.89 1.89", "Rh 0.00 -1.89 1.89", "Rh 1.89 -1.89 0.00", "Rh -1.89 0.00 -1.89", "Rh 0.00 1.89 -1.89"]}, "Bader_charges_and_volumes_in_PBEsol": "Ta +1.49 e and 11.7 Å³", "elastic_dipole_eV": {"PBEsol": [6.5, 6.5, 6.5, 0.0, 0.0, 0.0], "r²SCAN": [6.3, 6.3, 6.3, 0.0, 0.0, 0.0], "RPBE": [5.4, 5.4, 5.4, 0.0, 0.0, 0.0]}, "relaxation_volume_Å3": {"PBEsol": 3.5, "r²SCAN": 3.6, "RPBE": 3.6}, "slopes_of_the_formation_energy": {"meV_per_%_of_biaxial_strain": {"(1 1 1)": {"PBEsol": -96, "r²SCAN": -92, "RPBE": -80}}, "meV_per_%_of_strain_under_uniaxial_stress": {"[1 0 0]": {"PBEsol": -25, "r²SCAN": -24, "RPBE": -21}}}, "agreement_of_the_methods": "Each of the defect's volumes and slopes has 3 methods. Of the 3 that aren't close to zero, they agree on every sign, and their range is a median 15% of the largest size.", "series_in_PBEsol": {"hydrostatic_pressure": {"volume_change_%": [-1.5, 0.0, 1.5], "pressure_GPa": [4.63, 0.0, -4.26], "defect": {"change_in_formation_energy_meV": [100, 0, -96], "mean_distance_from_Ta_to_its_12_nearest_Rh_Å": [2.665, 2.677, 2.69]}}, "biaxial_strain_on_(1 1 1)": {"strain_%": [-2.0, -1.0, 0.0, 1.0, 2.0], "stress_GPa": [-14.8, -6.96, 0.0, 6.14, 11.53], "volume_change_per_unit_strain": 1.47, "defect": {"change_in_formation_energy_meV": [206, 99, 0, -93, -180], "mean_distance_from_Ta_to_its_12_nearest_Rh_Å": [2.652, 2.665, 2.677, 2.689, 2.702]}}, "uniaxial_stress_along_[1 0 0]": {"strain_%": [-1.0, 0.0, 1.0], "stress_GPa": [-3.49, 0.0, 3.43], "volume_change_per_unit_strain": 0.39, "defect": {"change_in_formation_energy_meV": [25, 0, -26], "mean_distance_from_Ta_to_its_12_nearest_Rh_Å": [2.674, 2.677, 2.68]}}}, "run_times": ["PBEsol relaxation, in the DFT code (108 atoms): 28 s on 32 vCPUs (AMD EPYC).", "PBEsol relaxation and search for lower states of the perfect supercell, in the DFT code (108 atoms): 90 s on 32 vCPUs (AMD EPYC).", "PBEsol relaxation and search for lower states, in the DFT code (108 atoms): 270 s on 32 vCPUs (AMD EPYC).", "PBEsol relaxations and searches for lower states under strain of the perfect supercell, in the DFT code, 3 runs (108 atoms): 235 to 547 s each on 32 vCPUs (AMD EPYC).", "PBEsol relaxations and searches for lower states under strain, in the DFT code, 3 runs (108 atoms): 612 to 1,330 s each on 32 vCPUs (AMD EPYC).", "r²SCAN relaxation and search for lower states of the perfect supercell, in the DFT code (108 atoms): 166 s on 32 vCPUs (AMD EPYC).", "r²SCAN relaxation and search for lower states, in the DFT code (108 atoms): 527 s on 32 vCPUs (AMD EPYC).", "RPBE relaxation and search for lower states of the perfect supercell, in the DFT code (108 atoms): 82 s on 32 vCPUs (AMD EPYC).", "RPBE relaxation and search for lower states, in the DFT code (108 atoms): 383 s on 32 vCPUs (AMD EPYC)."]}